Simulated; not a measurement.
{"formula": "SrRhIn2Al2", "space_group": "Pmma", "property": "plasma frequency and Fermi velocity", "method": {"name": "r²SCAN", "program": "The DFT code and BoltzTraP2 26.3.1", "known_error": "In our tests on 28 metals, its plasma frequencies missed the measured ones by 13% in the median and were mostly too high, most of all in the magnets Fe and FeSn, at 1.7 and 2.6 times the measured."}, "notes": ["BoltzTraP2 interpolated the bands from 360 irreducible k-points. The sums over the Fermi surface are at 300 K, without spin–orbit coupling. The plasma frequency is Drude's, unscreened. All electrons are taken to have one mean free path λ, which isn't calculated. Correlations that make electrons heavier are left out."], "structure": {"cell": {"a": 8.344, "b": 4.217, "c": 7.356}, "sites": [["Sr", "2e", 0.25, 0, 0.3921], ["Rh", "2e", 0.25, 0, 0.844], ["In", "4j", 0.0541, 0.5, 0.7092], ["Al", "2a", 0, 0, 0], ["Al", "2f", 0.25, 0.5, 0.0444]], "relaxed_in": "r²SCAN", "starting_structure": "a calculated one from the Open Quantum Materials Database"}, "values": {"plasma_frequency_eV": 3.59, "rms_fermi_velocity_1e5_m_per_s": 7.06, "resistivity_times_mean_free_path_1e-16_ohm_m2": 28.3, "lowest_plasma_frequency_eV": 2.84, "highest_plasma_frequency_eV": 4.46, "resistivity_times_mean_free_path_along_best_axis_1e-16_ohm_m2": 18.8, "resistivity_times_mean_free_path_along_worst_axis_1e-16_ohm_m2": 44.2}, "ground_state": {"method": "r²SCAN", "program": "dft", "energy_above_hull_meV_per_atom": 117, "magnetic_order": "none"}, "notes_on_the_results": {"notes": ["The plasma frequency is 4.46 eV along b, 3.26 along c and 2.84 along a, with a root mean square of 3.59. On their own k-mesh, these sums have 0.21 states per eV and atom at the Fermi level.", "The resistivity times λ is 18.8 × 10⁻¹⁶ Ω m² along b, 33.1 along c and 44.2 along a, with a harmonic mean of 28.3."]}, "run_times": {"this_property": ["r²SCAN single point with band energies, 5 runs (12 atoms, 168 k-points): from 12 s to 24 s (both of those: bands at 320 k-points) on 16 vCPUs, summing to 83 s.", "BoltzTraP2, band interpolation and Boltzmann transport, 3 runs (12 atoms, 5 bands): from 7 s (69 irreducible k-points) to 9 s (360 irreducible k-points) on 4 vCPUs (AMD EPYC), summing to 23 s.", "Together these used 24 vCPU-minutes."]}}